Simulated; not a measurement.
{"formula": "BaThAs2", "space_group": "R-3m", "property": "refractive index and optical absorption", "method": {"name": "r²SCAN+rVV10 by independent particles, moved to HSE06's gap, without excitons, local fields, phonons or spin–orbit coupling", "program": "dft", "known_error": "In our tests on 54 crystals with direct gaps over 1.2 eV, it missed the refractive index measured below the gap by 3% on average, while Abbe numbers were about a quarter too high, and absorption near the edge was often only half the measured."}, "notes": ["Coordinates of k are in the reciprocal axes of the conventional cell.", "The remaining notes are on the crystal's structure and ground state.", "With spin–orbit coupling a gap in r²SCAN+rVV10 is usually too narrow, so it needn't be nearer the real one than the gap without."], "caution": "Some of these results are doubtful; see the notes after them.", "structure": {"cell": {"a": 4.411, "c": 22.535}, "sites": [["Ba", "3a", 0, 0, 0], ["Th", "3b", 0, 0, 0.5], ["As", "6c", 0, 0, 0.2379]], "relaxed_in": "r²SCAN+rVV10", "starting_structure": "a calculated one from the Open Quantum Materials Database"}, "values": {"refractive_index_at_long_wavelengths": 3.43, "electronic_permittivity": 11.7, "refractive_index_at_589_nm": 3.33, "refractive_index_at_589_nm_by_polarisation": {"across c": 3.43, "along c": 3.11}, "birefringence_at_long_wavelengths": 0.189, "birefringence_at_589_nm": 0.321, "abbe_number": null, "onset_of_direct_absorption_at_1_per_μm_eV": 0.96, "onset_above_band_gap_eV": 0.31, "onset_of_direct_absorption_at_10_per_μm_eV": 1.2, "direct_absorption_at_589_nm_per_μm": 22, "efficiency_of_an_ideal_solar_cell_0.5_μm_thick_by_direct_absorption_percent": 17.2}, "ground_state": {"method": "r²SCAN+rVV10", "program": "dft", "energy_above_hull_meV_per_atom": 0, "magnetic_order": "none"}, "notes_on_the_results": {"notes": ["Every transition is moved up by 0.22 eV, which makes the least direct gap 0.95 eV, as in HSE06. The band gap in HSE06 is 0.65 eV, and without phonons nothing is absorbed between the two.", "The transition across r²SCAN+rVV10's least direct gap, at the zone-boundary point k = (0, 0.5, 1), is allowed: its Kane energy 2|p|²/m is 1.15 eV, as a mean over polarisations (1.7 across c and 0.00 along c). Another strong transition lies only 0.04 eV higher, and isn't counted.", "The polarisations' onsets lie close together: their spread, from where one reaches 1 per μm to where all do, is 0.03 eV.", "Up to 8 eV, the mean ε₂, smoothed by 0.1 eV, has peaks of 8.0 at 2.5 eV, 9.7 at 3.6 eV and 10 at 5.9 eV.", "Light of 589 nm lies above the direct gap, so the index there is the real part of a complex one, which we haven't tested and which can change fast with the wavelength. The mean index doesn't rise from 656 nm to 486, where it is 3.36 and 3.09, so it has no Abbe number.", "Sunlight (AM1.5G) offers 61.1 mA/cm² above the band gap of 0.65 eV, of which a film 500 nm thick on a mirror, with no reflection at its front, absorbs 50.2 by direct transitions. With only the radiative loss of a perfect absorber with that gap, a film's efficiency would be 17.2%.", "Spin–orbit coupling, which is left out, narrows the least direct gap by 0.22 eV, and may move the onsets by as much. A solar cell's efficiency could be far from this one.", "The onsets share the error of HSE06's gap. In our tests on 27 semiconductors to which it gave under 1 eV, HSE06 missed the measured gap by 0.2 eV on average.", "The remaining notes are on the crystal's structure and ground state.", "At its size, the gap in r²SCAN+rVV10 is typically 20 to 40% too narrow, by our tests, and can be under half the real one."]}, "run_times": {"this_property": ["HSE06 single point with band energies (4 atoms, 108 k-points, bands at 2 k-points): 12 s on 16 vCPUs (AMD EPYC).", "r²SCAN+rVV10 single point with independent-particle optics (4 atoms, 256 k-points, 66 bands, k·p interpolation between the k-points): 24 s on 4 vCPUs (AMD EPYC).", "r²SCAN+rVV10 single point with independent-particle optics (4 atoms, 256 k-points, 1 k-point for the optics, 25 empty bands): 11 s on 4 vCPUs (AMD EPYC).", "Together these used 5.5 vCPU-minutes."]}}